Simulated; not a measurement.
{"formula": "CaMg2Ga2N4", "space_group": "Cm", "property": "relaxed structure and formation energy", "method": {"name": "r²SCAN", "program": "dft", "known_error": "On compounds other than oxides and halides in our tests, it missed measured formation enthalpies by 0.06 eV per atom and volumes by 1.6% on average. Its competing phases and elements may have used any of our builds. Put on one zero, their energies agreed within 0.13 meV per atom in nine of ten, but about one magnetic run in fifty ended in another state."}, "notes": ["A learned potential took the relaxation's first steps, and DFT finished it. No distortion of lower symmetry was looked for, except any that an order of spins or orbitals brings, so the crystal may be unstable against one.", "The hull is built from a list of measured and predicted phases of these elements, in the same method. Most of those were relaxed by a learned potential and then loosely by DFT, which in a few left the potential's cell as it was.", "A label such as Mg1 counts that element's sites, in the structure's order.", "The formation energy is relative to fcc Ca, hcp Mg, α-Ga and N₂ molecules.", "Our list of phases has no other structure of this formula, so none was compared.", "The gap in r²SCAN is typically 20 to 30% too narrow, by our tests."], "structure": {"cell": {"a": 11.35, "b": 3.291, "c": 8.157, "beta": 132.48}, "sites": [["Ca", "2a", 0, 0, 0], ["Mg", "2a", 0.2049, 0, 0.8536], ["Mg", "2a", 0.6699, 0, 0.4882], ["Ga", "2a", 0.4126, 0, 0.6173], ["Ga", "2a", 0.8525, 0, 0.2175], ["N", "2a", 0.2808, 0, 0.6911], ["N", "2a", 0.4386, 0, 0.1908], ["N", "2a", 0.6272, 0, 0.9137], ["N", "2a", 0.8484, 0, 0.4473]], "relaxed_in": "r²SCAN", "before_relaxation": {"source": "a calculated one, made by putting other elements into a structure from the Materials Project or the Crystallography Open Database and relaxing it with the learned potential PET-OMat", "space_group": "Cm", "cell": {"a": 11.45, "b": 3.32, "c": 8.244, "beta": 132.37}, "sites": [["Ca", "2a", 0, 0, 0], ["Mg", "2a", 0.205, 0, 0.855], ["Mg", "2a", 0.6692, 0, 0.4884], ["Ga", "2a", 0.4124, 0, 0.6179], ["Ga", "2a", 0.8525, 0, 0.2187], ["N", "2a", 0.2801, 0, 0.6913], ["N", "2a", 0.4388, 0, 0.1907], ["N", "2a", 0.6265, 0, 0.9149], ["N", "2a", 0.8479, 0, 0.4475]]}}, "values": {"formation_energy_eV_per_atom": -0.831, "energy_above_hull_meV_per_atom": 14, "cohesive_energy_eV_per_atom": 4.2, "band_gap_eV": 2.18, "gap_is_direct": true, "least_direct_gap_eV": 2.18, "density_g_per_cm3": 4.2, "volume_Å3_per_atom": 12.48, "magnetic_order": "none", "dimensions_of_bonding": 3, "is_polar": true, "nearest_neighbours_Å": {"Ga–N": 1.91, "Mg–N": 2.01, "Ca–N": 2.58}, "neighbours": {"Ca": "6 N (2 at 2.58, 2 at 2.60 and 2 at 2.66 Å) [distorted CaN₆ trigonal prism]", "Mg1 and Mg2": "4 N at 2.01 to 2.27 Å [MgN₄, with angles of 90 to 127°]", "Ga1": "4 N (3 at 1.95 and 1 at 1.96 Å) [GaN₄, with angles of 101, 103, 115 and 116°]", "Ga2": "4 N (1 at 1.91, 2 at 2.00 and 1 at 2.03 Å) [GaN₄ tetrahedron, angles 100 to 116°]", "N1": "1 Ga at 1.95 Å, 3 Mg (1 at 2.01 and 2 at 2.05 Å) and 2 Ca at 2.60 Å", "N2": "2 Ga at 2.00 Å, 2 Mg at 2.04 and 2.18 Å and 2 Ca at 2.66 Å", "N3": "2 Ga at 1.96 and 2.03 Å, 2 Mg at 2.08 Å and 2 Ca at 2.58 Å", "N4": "3 Ga (1 at 1.91 and 2 at 1.95 Å) and 1 Mg at 2.27 Å"}, "shortest_distances_of_other_pairs_Å": {"Mg–Ga": 2.74, "Ca–Ga": 3.04, "Ca–Mg": 3.15, "Mg–Mg": 3.19, "Ga–Ga": 3.29, "Ca–Ca": 3.29}, "lowest_mixture_of_other_formulas": [{"formula": "Mg3N2", "space_group": "Ia-3", "share_of_atoms": 0.37, "formation_energy_eV_per_atom": -0.922, "structure_is_from": "the Materials Project"}, {"formula": "Ca3Ga2N4", "space_group": "C2/c", "share_of_atoms": 0.333, "formation_energy_eV_per_atom": -0.932, "structure_is_from": "the Materials Project"}, {"formula": "GaN", "space_group": "P6_3mc", "share_of_atoms": 0.296, "formation_energy_eV_per_atom": -0.653, "structure_is_from": "the Materials Project"}], "energy_above_that_mixture_meV_per_atom": 14}, "notes_on_the_results": {"notes": ["Through its 6 N, Ca shares faces with 2 Ca, edges with 4 Mg and 3 Ga, and corners with 6 Mg and 4 Ga. Through its 4 N, Mg1 shares edges with 3 Ca and 2 Ga, and corners with 2 Ca, 5 Mg (Mg–N–Mg 103 to 173°) and 3 Ga. Through its 4 N, Mg2 shares edges with 1 Ca and 2 Ga, and corners with 4 Ca, 5 Mg (Mg–N–Mg 103 to 173°) and 3 Ga. Through its 4 N, Ga1 shares edges with 2 Ca and 2 Mg, and corners with 3 Mg and 5 Ga (Ga–N–Ga 115 to 178°). Through its 4 N, Ga2 shares edges with 1 Ca and 2 Mg, and corners with 4 Ca, 3 Mg and 5 Ga (Ga–N–Ga 111 to 178°).", "No moments survive from a start with parallel spins.", "The band gap is direct, at Γ."]}, "run_times": {"relaxation_and_ground_state": ["r²SCAN single point, 2 runs (9 atoms): 13 s (81 k-points, spin-polarised) and 21 s (375 k-points) on 4 vCPUs (Intel Xeon Platinum 8488C).", "r²SCAN relaxation (9 atoms, 81 k-points, 6 steps): 22 s on 4 vCPUs (Intel Xeon Platinum 8259CL).", "r²SCAN single point with band energies, 2 runs (9 atoms, 81 k-points): 11 s (bands at 14 k-points) and 21 s (bands at 168 k-points) on 4 vCPUs (AMD EPYC).", "Together these used 5.9 vCPU-minutes."]}}